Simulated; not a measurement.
{"formula": "HoP5", "space_group": "P2_1/m", "property": "band gap under pressure", "method": {"name": "r²SCAN, from cells of slightly less and more volume with the shape and atoms relaxed, at 0 K", "program": "our DFT code", "known_error": "In our tests of r²SCAN on nine mostly stiff crystals without moments, the gap's dE/d ln V was on average 1.0 eV from the measured one and its dE/dP 7 meV per GPa, though a soft crystal's error per GPa can be many times that; none of those tests used our PAW files with 4f in the core."}, "notes": ["With 4f held in the core, the band edges are those of the other electrons, and the real crystal may have a 4f level between them.", "The remaining notes are on the crystal's structure and ground state.", "Ho is calculated as trivalent, with its 4f electrons held in the core, so their moment and levels are left out. Its PAW file is pslibrary's, regenerated with an added f projector that was set by agreement with VASP."], "caution": "Some of these results are doubtful; see the notes after them.", "values": {"gap_slope_with_pressure_meV_per_GPa": -20.6, "gap_slope_with_log_volume_eV": 1.43, "least_direct_gap_slope_with_log_volume_eV": 0.76, "hydrostatic_bulk_modulus_GPa": 69.5}, "structure": {"cell": {"a": 4.945, "b": 9.382, "c": 5.342, "beta": 102.37}, "sites": [["Ho", "2e", 0.0028, 0.25, 0.3474], ["P", "2e", 0.278, 0.25, 0.893], ["P", "4f", 0.2866, 0.5289, 0.4037], ["P", "4f", 0.3842, 0.5924, 0.0445]], "relaxed_in": "r²SCAN", "starting_structure": "a calculated one from the Materials Project"}, "ground_state": {"method": "r²SCAN", "program": "our DFT code", "energy_above_hull_meV_per_atom": 0, "band_gap_eV": 0.31, "magnetic_order_without_4f_moments": "none"}, "notes_on_the_results": {"notes": ["With 1% less and more volume (steps of 0.01 in ln V), and the shape and atoms relaxed, the pressure changes by +0.71 and −0.68 GPa, which is a bulk modulus of 69.5 GPa. Each 1% of volume changes a by 0.45%, b by 0.22% and c by 0.28%, and the angles too.", "The r²SCAN gap changes by −15 meV when squeezed and by +14 meV when stretched, so dE/d ln V is 1.43 eV and dE/dP is −20.6 meV per GPa.", "The least direct gap changes by −7 meV when squeezed and by +8 meV when stretched, so its dE/d ln V is 0.76 eV and its dE/dP is −10.9 meV per GPa.", "A slope of under 1 eV in the volume is within the method's error, so even its sign is unsure.", "The remaining notes are on the crystal's structure and ground state.", "In r²SCAN, a gap as narrow as this crystal's is often half the real one, or less."]}, "run_times": {"this_property": ["Our DFT code, r²SCAN relaxation in a fixed cell, 7 runs (12 atoms, 168 k-points): from 11 s (1 step) to 22 s (6 steps) on 16 vCPUs (AMD EPYC), summing to 1.9 min.", "Our DFT code, r²SCAN single point with band energies, 3 runs (12 atoms, 108 k-points, bands at 83 k-points): 7 to 11 s each on 16 vCPUs (AMD EPYC), summing to 27 s.", "Together these used 37 vCPU-minutes."]}}